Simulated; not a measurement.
{"formula": "Ni5Cu2Zn4", "space_group": "P-1", "property": "electric field gradients and quadrupole couplings", "method": {"name": "r²SCAN", "program": "our DFT code", "known_error": "In our tests on 74 crystals, none a known magnet or with a U, 83 quadrupole couplings lay typically 10% from the measured ones, but small ones can be far off, and in four salts with nearly degenerate d orbitals Fe's Mössbauer splittings were mostly 1.6 to 3 times too large."}, "notes": ["The gradients are for atoms at rest. Vzz is the tensor's principal value of largest size. A coupling is the size of eQVzz/h, for the isotope's tabulated quadrupole moment Q (Stone, IAEA, INDC(NDS)-0833, 2021). A site's number counts its element's sites in the structure's order.", "The gradients are those of the magnetic state, whose order, uneven filling of the orbitals or slight distortion can give a site a gradient or an asymmetry that the structure's symmetry forbids. Where it makes a site's atoms differ, the largest is given. An NQR line leaves out the hyperfine field of that order, which would split it."], "caution": "Some of these results are doubtful; see the notes after them.", "structure": {"cell": {"a": 4.353, "b": 4.403, "c": 6.735, "alpha": 89.91, "beta": 84.3, "gamma": 80.02}, "sites": [["Ni", "1a", 0, 0, 0], ["Ni", "2i", 0.2672, 0.4514, 0.9102], ["Ni", "2i", 0.3528, 0.2707, 0.545], ["Cu", "2i", 0.4587, 0.0887, 0.1773], ["Zn", "2i", 0.1067, 0.8107, 0.6408], ["Zn", "2i", 0.1963, 0.6334, 0.2642]], "relaxed_in": "r²SCAN", "starting_structure": "a calculated one from the Alexandria database"}, "values": {"sites": {"Ni1": {"Vzz_1e21_V_per_m2": -1.93, "asymmetry": 0.59, "isotope": "61Ni", "quadrupole_coupling_size_MHz": 7.55, "highest_NQR_line_MHz": 3.99}, "Ni2": {"Vzz_1e21_V_per_m2": -0.71, "asymmetry": 0.82, "isotope": "61Ni", "quadrupole_coupling_size_MHz": 2.77, "highest_NQR_line_MHz": 1.53}, "Ni3": {"Vzz_1e21_V_per_m2": 1.6, "asymmetry": 0.51, "isotope": "61Ni", "quadrupole_coupling_size_MHz": 6.28, "highest_NQR_line_MHz": 3.28}, "Cu": {"Vzz_1e21_V_per_m2": -1.5, "asymmetry": 0.29, "Vzz_axis": "at 55° to its shortest bond (to Zn)", "isotope": "63Cu", "quadrupole_coupling_size_MHz": 7.97, "highest_NQR_line_MHz": 4.04}, "Zn1": {"Vzz_1e21_V_per_m2": -1.0, "asymmetry": 0.4, "isotope": "67Zn", "quadrupole_coupling_size_MHz": 2.96, "highest_NQR_line_MHz": 0.862}, "Zn2": {"Vzz_1e21_V_per_m2": 2.6, "asymmetry": 0.49, "isotope": "67Zn", "quadrupole_coupling_size_MHz": 7.67, "highest_NQR_line_MHz": 2.2}}}, "ground_state": {"method": "r²SCAN", "program": "our DFT code", "energy_above_hull_meV_per_atom": 76, "magnetic_order": "antiferromagnetic", "kind_of_order_is_decided_in_this_method": false}, "notes_on_the_results": {"notes": ["By Löwdin's projections, Cu's d orbitals hold 9.78 electrons, and dxy + dx²−y² − (dxz + dyz)/2 − dz² is 0.00, with z along the axis of Vzz. These counts move charge from anions to cations, so they compare only between sites with like neighbours, and to about 0.03 electron. A positive imbalance makes Vzz more positive, but uneven p orbitals, which aren't counted, often outweigh it.", "The gradient at Ni1, Ni2 and Ni3 is less sure than the known error says. In our repeats of gradients over 0.3 × 10²¹ V/m² that passed our other checks, our DFT code's and VASP's sizes differed by over a quarter at 17 of 48 sites of Ni and 12 of 44 of Ir, against 4% of all others.", "At Ni1, Ni2, Ni3, Zn1 and Zn2, a coarser mesh of k-points may change the gradient by up to a quarter, or by 0.04 × 10²¹ V/m² where it is small.", "Where the asymmetry is near 1, Vzz's sign and axis say little.", "The remaining notes are on the crystal's structure and ground state.", "The magnetic order is undecided, since the lowest states are too close to rank with confidence. Only some starts reach its moments, and DFT often gives such a metal moments that the real one lacks, so this one's may not be real."]}, "run_times": {"this_property": ["Our DFT code, r²SCAN single point with electric field gradients, 2 runs (22 atoms, spin-polarised): 3.4 min (360 k-points) and 9.6 min (720 k-points) on 16 vCPUs (AMD EPYC).", "Our DFT code, r²SCAN single point (22 atoms, 360 k-points, spin-polarised): 3.2 min on 16 vCPUs (AMD EPYC).", "Together these used 4.3 vCPU-hours."]}}